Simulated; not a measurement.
{"material": "amorphous Al₀.₈P₀.₂O₁.₇ on Ge₇Sn", "family": "amorphous insulators on silicon, germanium and other cubic channels", "design": {"channel": "Ge7Sn", "host": "Al", "guest": "P", "share": 0.2, "nitrogen": 0}, "what": "one periodic stack of amorphous Al₀.₈P₀.₂O₁.₇ and Ge₇Sn(001), with two interfaces", "formula": "Al45Sn12Ge76O111P11", "method": "A stack is periodic, with two abrupt interfaces on Ge₇Sn(001), and has no native oxide, interlayer, hydrogen or fixed charge. The insulator has just enough extra anions to take the electrons of the faces' cut bonds. The channel is an unstrained, ordered cell of eight atoms, and not a random alloy. The insulator was melted and quenched between the faces by the learned potential PET-MAD, with every mass set to 25 u, under restraints that keep the channel whole, its back bonds free of anions, the anions apart and the film unpolarised. Then r²SCAN relaxed it for up to about eight steps at one k-point, with the channel's inner planes held, and lined up the two sides by the potentials at their atoms. The insulator's edges are medians over 6 cells of the glass alone, which PET-MAD quenched and r²SCAN relaxed. They are from PBE0 with 1/ε∞ of exact exchange, in one snapshot of PET-MAD's zero-point and 300 K vibrations. The channel's edges are HSE06's at r²SCAN's lattice, with the valence edge raised as spin–orbit coupling raises r²SCAN's. The code is our DFT code, but for the channel's lattice and spin–orbit shift and the glass's ε∞, which are VASP's.", "check_against_measurements": {"summary": "This method failed its check, against internal photoemission from one group on 12 channels and photoemission from seven groups on silicon. Between channels, a change in the insulator's conduction edge over the channel's valence edge was 0.68 eV off (root mean square), where 0.5 was allowed and predicting no change gives 0.70. A change of insulator was 0.69 eV off for electrons, against 0.64, and 0.87 for holes, against 0.92. Without silica, both were about twice as far off as predicting no change. Against internal photoemission, the conduction edges of insulators other than silica lay 0.5 eV too low on silicon, on average, and 0.5 eV too high on germanium. Barriers for holes were 0.7 eV too high on average, and Al₂O₃'s and HfO₂'s on silicon 0.9 to 2.3 eV too high. Nine of the alloy channels weren't compared, SiGe among them. The channel's gap, which the barrier for electrons subtracts, is unchecked, as are the density, the permittivity and the bonds.", "properties": {}}, "caveats": ["The potential feels no long-range field, and it sets where the ions near the interface end up, and so the interface's dipole. Melting eight pairs again in r²SCAN moved their mean barriers by up to 0.7 eV, and the standard errors leave that out.", "A stack has a gap if r²SCAN gives it over 0.3 eV at its one k-point. The others are averaged in, and the mean is unsound if they are the majority.", "By our own rule, a cell is partly crystallised if its cations' strongest Bragg peak is over half a perfect crystal's. Glassy ones have 0.15 to 0.4 of it, and some lie between.", "The hybrid's gaps of these glasses can miss those of real films by about 2 eV either way. Silica's is 9.9 eV against a measured 8.9 (Afanas'ev and Stesmans, 2000)."], "caution": "Some of these results are doubtful; see the notes after them.", "against_photoemission": "This very pair wasn't compared. In the check's Al₂O₃ on Ge₇Sn, the insulator's conduction edge over the channel's valence edge is within 0.1 eV of one group's measured value, and the barrier for holes is 0.97 eV above what follows from that group's gap of the insulator. This design may miss by another amount.", "this_stack": {"electron_barrier_ev": 4.396, "hole_barrier_ev": 3.701, "r2scan_gap_at_one_k_point_ev": 0.462}, "mean_of_all_stacks": {"electron_barrier_ev": 3.689, "hole_barrier_ev": 4.407, "percent_with_a_gap": 80.0}, "partly_crystallised": false, "strongest_bragg_peak_of_the_cations": 0.156, "mean_atom_of_the_channel_faces": {"bonds_to_insulator_anions": 2.0, "bonds_to_insulator_cations": 0.062, "bonds_along_the_face": 0.0, "share_with_under_four_bonds": 0.062}, "largest_force_left_ev_angstrom": 0.143, "quench_ps": 14.1, "structure_from_learned_potential": {"lattice_angstrom": [[11.592, 0.0, 0.0], [0.0, 11.592, 0.0], [0.0, 0.0, 33.368]], "sites_fractional": [["Ge", 0.9832, 0.99, 0.4351], ["Ge", 0.2581, 0.2606, 0.4377], ["Ge", 0.9879, 0.4877, 0.428], ["Ge", 0.2653, 0.8033, 0.4328], ["Ge", 0.4838, 0.9817, 0.4451], ["Ge", 0.7812, 0.2924, 0.4315], ["Ge", 0.5017, 0.4383, 0.4429], ["Ge", 0.7685, 0.7748, 0.4464], ["Ge", 0.1301, 0.3724, 0.3913], ["Sn", 0.3888, 0.1302, 0.3942], ["Ge", 0.1302, 0.8953, 0.3884], ["Sn", 0.3719, 0.6116, 0.4111], ["Ge", 0.631, 0.371, 0.3879], ["Sn", 0.8748, 0.1327, 0.3893], ["Ge", 0.6184, 0.8691, 0.3992], ["Sn", 0.8766, 0.6458, 0.3916], ["Ge", 0.0095, 0.2557, 0.3461], ["Ge", 0.2551, 0.0111, 0.3463], ["Ge", 0.0115, 0.7645, 0.3466], ["Ge", 0.2532, 0.5033, 0.3516], ["Ge", 0.5077, 0.2552, 0.3458], ["Ge", 0.7393, 0.9923, 0.3503], ["Ge", 0.497, 0.7403, 0.3536], ["Ge", 0.7479, 0.5062, 0.3476], ["Ge", 0.125, 0.125, 0.3054], ["Ge", 0.375, 0.375, 0.3054], ["Ge", 0.125, 0.625, 0.3054], ["Ge", 0.375, 0.875, 0.3054], ["Ge", 0.625, 0.125, 0.3054], ["Ge", 0.875, 0.375, 0.3054], ["Ge", 0.625, 0.625, 0.3054], ["Ge", 0.875, 0.875, 0.3054], ["Ge", 0.0041, 0.9959, 0.2634], ["Ge", 0.2459, 0.2541, 0.2634], ["Ge", 0.0041, 0.4959, 0.2634], ["Ge", 0.2459, 0.7541, 0.2634], ["Ge", 0.5041, 0.9959, 0.2634], ["Ge", 0.7459, 0.2541, 0.2634], ["Ge", 0.5041, 0.4959, 0.2634], ["Ge", 0.7459, 0.7541, 0.2634], ["Ge", 0.125, 0.375, 0.2186], ["Sn", 0.375, 0.125, 0.2186], ["Ge", 0.125, 0.875, 0.2186], ["Sn", 0.375, 0.625, 0.2186], ["Ge", 0.625, 0.375, 0.2186], ["Sn", 0.875, 0.125, 0.2186], ["Ge", 0.625, 0.875, 0.2186], ["Sn", 0.875, 0.625, 0.2186], ["Ge", 0.0041, 0.2541, 0.1737], ["Ge", 0.2459, 0.9959, 0.1737], ["Ge", 0.0041, 0.7541, 0.1737], ["Ge", 0.2459, 0.4959, 0.1737], ["Ge", 0.5041, 0.2541, 0.1737], ["Ge", 0.7459, 0.9959, 0.1737], ["Ge", 0.5041, 0.7541, 0.1737], ["Ge", 0.7459, 0.4959, 0.1737], ["Ge", 0.125, 0.125, 0.1317], ["Ge", 0.375, 0.375, 0.1317], ["Ge", 0.125, 0.625, 0.1317], ["Ge", 0.375, 0.875, 0.1317], ["Ge", 0.625, 0.125, 0.1317], ["Ge", 0.875, 0.375, 0.1317], ["Ge", 0.625, 0.625, 0.1317], ["Ge", 0.875, 0.875, 0.1317], ["Ge", 0.9942, 0.005, 0.0903], ["Ge", 0.2603, 0.2416, 0.0896], ["Ge", 0.0131, 0.4876, 0.0882], ["Ge", 0.244, 0.7582, 0.0895], ["Ge", 0.5111, 0.9946, 0.0863], ["Ge", 0.7431, 0.254, 0.0874], ["Ge", 0.4962, 0.5044, 0.0902], ["Ge", 0.7623, 0.7398, 0.0893], ["Ge", 0.1448, 0.3647, 0.0464], ["Sn", 0.3791, 0.1166, 0.0372], ["Ge", 0.131, 0.8968, 0.0502], ["Sn", 0.3691, 0.6304, 0.0415], ["Ge", 0.6171, 0.3835, 0.048], ["Sn", 0.8702, 0.125, 0.039], ["Ge", 0.6472, 0.8671, 0.0467], ["Sn", 0.8904, 0.612, 0.04], ["Ge", 0.0365, 0.2342, 0.0007], ["Ge", 0.2279, 0.0006, 0.9917], ["Ge", 0.0194, 0.7709, 0.0058], ["Ge", 0.271, 0.4704, 0.9907], ["Ge", 0.4999, 0.2781, 0.997], ["Ge", 0.7877, 0.9457, 0.9941], ["Ge", 0.5444, 0.7348, 0.0023], ["Ge", 0.7254, 0.5051, 0.9995], ["O", 0.024, 0.6103, 0.6222], ["O", 0.1573, 0.6194, 0.8943], ["O", 0.7279, 0.0411, 0.5232], ["O", 0.1469, 0.7696, 0.4635], ["O", 0.8923, 0.8618, 0.5366], ["O", 0.7996, 0.3078, 0.7636], ["Al", 0.1091, 0.1337, 0.7328], ["Al", 0.1362, 0.6634, 0.8404], ["Al", 0.4282, 0.4786, 0.9229], ["Al", 0.9044, 0.0124, 0.6508], ["O", 0.8448, 0.4656, 0.6218], ["O", 0.1645, 0.7912, 0.811], ["O", 0.4776, 0.6016, 0.8984], ["Al", 0.6562, 0.332, 0.5132], ["Al", 0.4821, 0.0988, 0.8776], ["O", 0.8359, 0.1326, 0.6718], ["Al", 0.9968, 0.4453, 0.8341], ["O", 0.5699, 0.1219, 0.647], ["O", 0.3331, 0.2442, 0.6452], ["Al", 0.8124, 0.9033, 0.8081], ["Al", 0.4989, 0.0079, 0.6193], ["P", 0.8086, 0.7596, 0.5415], ["Al", 0.3102, 0.7395, 0.7908], ["O", 0.2665, 0.7093, 0.7417], ["Al", 0.1835, 0.2653, 0.6542], ["O", 0.7713, 0.7176, 0.4988], ["O", 0.8067, 0.7534, 0.891], ["Al", 0.5317, 0.5278, 0.7038], ["O", 0.1851, 0.2455, 0.7546], ["O", 0.014, 0.1496, 0.8879], ["O", 0.4504, 0.0483, 0.829], ["O", 0.3739, 0.5083, 0.5491], ["O", 0.7606, 0.1826, 0.8223], ["Al", 0.9578, 0.9741, 0.7381], ["O", 0.4243, 0.2277, 0.8855], ["Al", 0.4764, 0.7297, 0.6415], ["Al", 0.3708, 0.5229, 0.8007], ["O", 0.6407, 0.9491, 0.6979], ["O", 0.3973, 0.6633, 0.6014], ["O", 0.0121, 0.5899, 0.8315], ["O", 0.4145, 0.1466, 0.7119], ["O", 0.4441, 0.4309, 0.8332], ["Al", 0.8722, 0.6292, 0.619], ["O", 0.2173, 0.4073, 0.6698], ["P", 0.5998, 0.0771, 0.5307], ["O", 0.564, 0.4368, 0.49], ["Al", 0.701, 0.8426, 0.6159], ["O", 0.7361, 0.9434, 0.9419], ["O", 0.0405, 0.5337, 0.4764], ["O", 0.9502, 0.9058, 0.7865], ["O", 0.4086, 0.3902, 0.9715], ["O", 0.7659, 0.9699, 0.6304], ["Al", 0.6961, 0.0709, 0.671], ["Al", 0.5835, 0.4685, 0.8515], ["P", 0.3518, 0.5422, 0.5924], ["O", 0.0817, 0.1476, 0.5519], ["O", 0.3612, 0.0051, 0.6369], ["O", 0.0368, 0.3928, 0.8846], ["O", 0.5308, 0.8132, 0.9564], ["O", 0.134, 0.6569, 0.5386], ["Al", 0.8564, 0.9802, 0.5068], ["Al", 0.6815, 0.326, 0.9289], ["O", 0.1895, 0.1617, 0.469], ["O", 0.2172, 0.5315, 0.6021], ["O", 0.7686, 0.7225, 0.6387], ["O", 0.7218, 0.7818, 0.8116], ["O", 0.1737, 0.1407, 0.6843], ["O", 0.1805, 0.0219, 0.9092], ["O", 0.8671, 0.6633, 0.5656], ["O", 0.602, 0.2365, 0.9616], ["O", 0.9946, 0.4563, 0.558], ["Al", 0.8213, 0.2182, 0.7186], ["P", 0.8778, 0.4479, 0.6688], ["O", 0.2876, 0.4275, 0.7708], ["O", 0.4129, 0.4602, 0.6208], ["Al", 0.6901, 0.7295, 0.8599], ["O", 0.8977, 0.8433, 0.983], ["O", 0.2718, 0.6156, 0.8225], ["O", 0.7648, 0.7825, 0.7177], ["O", 0.8123, 0.9755, 0.8581], ["O", 0.8688, 0.3679, 0.832], ["O", 0.5824, 0.8131, 0.7528], ["O", 0.7465, 0.398, 0.5461], ["P", 0.0159, 0.1744, 0.5904], ["O", 0.7948, 0.2421, 0.902], ["O", 0.2411, 0.023, 0.8083], ["Al", 0.7567, 0.1185, 0.8692], ["Al", 0.0848, 0.5731, 0.5753], ["O", 0.3743, 0.7585, 0.6788], ["Al", 0.0699, 0.1743, 0.5005], ["O", 0.1187, 0.7297, 0.9698], ["Al", 0.1084, 0.9324, 0.8006], ["O", 0.9526, 0.1381, 0.7365], ["O", 0.7515, 0.9587, 0.7614], ["O", 0.1493, 0.4501, 0.96], ["O", 0.8409, 0.5684, 0.6833], ["Al", 0.3067, 0.9366, 0.9097], ["O", 0.9847, 0.2919, 0.4907], ["O", 0.3656, 0.893, 0.4595], ["O", 0.3223, 0.7905, 0.9244], ["O", 0.3274, 0.5814, 0.9554], ["O", 0.9835, 0.0481, 0.487], ["O", 0.6708, 0.1787, 0.713], ["O", 0.9768, 0.9546, 0.9178], ["O", 0.3797, 0.5552, 0.703], ["O", 0.1939, 0.6402, 0.6782], ["Al", 0.0484, 0.4116, 0.5107], ["Al", 0.1558, 0.4666, 0.9076], ["O", 0.8521, 0.4255, 0.44], ["O", 0.5306, 0.0307, 0.4937], ["O", 0.6613, 0.373, 0.819], ["O", 0.8537, 0.9073, 0.4571], ["P", 0.3515, 0.9638, 0.8206], ["O", 0.3875, 0.8698, 0.7911], ["O", 0.5766, 0.4091, 0.9016], ["O", 0.3687, 0.3557, 0.4635], ["O", 0.0867, 0.2604, 0.6154], ["Al", 0.5357, 0.2139, 0.6948], ["O", 0.5771, 0.6309, 0.6656], ["Al", 0.8448, 0.8898, 0.9037], ["O", 0.7026, 0.8019, 0.5641], ["P", 0.6815, 0.8773, 0.7331], ["O", 0.1099, 0.9916, 0.7499], ["Al", 0.9514, 0.2762, 0.9074], ["O", 0.5763, 0.8169, 0.8839], ["O", 0.3281, 0.8967, 0.86], ["O", 0.6263, 0.0686, 0.8891], ["O", 0.626, 0.6152, 0.9838], ["O", 0.5052, 0.3746, 0.6911], ["O", 0.4442, 0.9994, 0.9179], ["O", 0.5855, 0.207, 0.5346], ["O", 0.2504, 0.284, 0.8252], ["P", 0.2016, 0.3366, 0.7865], ["Al", 0.1528, 0.6407, 0.4889], ["Al", 0.2221, 0.683, 0.9368], ["O", 0.6397, 0.5868, 0.7358], ["Al", 0.7171, 0.6625, 0.6905], ["O", 0.1914, 0.3808, 0.5174], ["O", 0.2999, 0.422, 0.8963], ["O", 0.8149, 0.3503, 0.6871], ["Al", 0.6056, 0.6799, 0.7819], ["Al", 0.3703, 0.3837, 0.6635], ["O", 0.9013, 0.2368, 0.5817], ["P", 0.3034, 0.6683, 0.7012], ["Al", 0.355, 0.3283, 0.8589], ["P", 0.0586, 0.025, 0.8904], ["O", 0.9722, 0.2856, 0.9582], ["O", 0.0078, 0.4375, 0.6727], ["Al", 0.4684, 0.7415, 0.9123], ["O", 0.1334, 0.1236, 0.9867], ["O", 0.7144, 0.2483, 0.4742], ["O", 0.5512, 0.855, 0.6258], ["O", 0.9494, 0.9279, 0.6894], ["P", 0.7717, 0.3091, 0.8078], ["O", 0.2816, 0.5715, 0.473], ["O", 0.0575, 0.9713, 0.8496], ["O", 0.6333, 0.6045, 0.8346], ["O", 0.0844, 0.3885, 0.7962], ["Al", 0.1274, 0.5261, 0.6547], ["Al", 0.3132, 0.4524, 0.5044], ["O", 0.7591, 0.4272, 0.9571], ["Al", 0.3281, 0.1062, 0.6726], ["O", 0.5515, 0.0198, 0.5681], ["Al", 0.5902, 0.9362, 0.9195], ["Al", 0.8654, 0.3831, 0.5742], ["O", 0.4535, 0.6398, 0.7837], ["O", 0.9961, 0.0606, 0.612]]}, "structure_after_r2scan": {"lattice_angstrom": [[11.592, 0.0, 0.0], [0.0, 11.592, 0.0], [0.0, 0.0, 33.368]], "sites_fractional": [["Ge", 0.9789, 0.9817, 0.434], ["Ge", 0.2477, 0.2541, 0.4371], ["Ge", 0.9782, 0.4783, 0.4264], ["Ge", 0.255, 0.7952, 0.432], ["Ge", 0.474, 0.9721, 0.4432], ["Ge", 0.7696, 0.2853, 0.4294], ["Ge", 0.4907, 0.4329, 0.4421], ["Ge", 0.7617, 0.7704, 0.4426], ["Ge", 0.124, 0.3678, 0.3907], ["Sn", 0.3841, 0.128, 0.3949], ["Ge", 0.1273, 0.8895, 0.3867], ["Sn", 0.3639, 0.6077, 0.4123], ["Ge", 0.6224, 0.3693, 0.387], ["Sn", 0.8725, 0.1282, 0.3898], ["Ge", 0.6087, 0.8614, 0.3981], ["Sn", 0.8765, 0.6421, 0.391], ["Ge", 0.0056, 0.251, 0.3454], ["Ge", 0.2529, 0.009, 0.3458], ["Ge", 0.0084, 0.7619, 0.3451], ["Ge", 0.2505, 0.5002, 0.3514], ["Ge", 0.5033, 0.2509, 0.3449], ["Ge", 0.7369, 0.9888, 0.3502], ["Ge", 0.4897, 0.7329, 0.3522], ["Ge", 0.7444, 0.5039, 0.3473], ["Ge", 0.125, 0.125, 0.3054], ["Ge", 0.375, 0.375, 0.3054], ["Ge", 0.125, 0.625, 0.3054], ["Ge", 0.375, 0.875, 0.3054], ["Ge", 0.625, 0.125, 0.3054], ["Ge", 0.875, 0.375, 0.3054], ["Ge", 0.625, 0.625, 0.3054], ["Ge", 0.875, 0.875, 0.3054], ["Ge", 0.0041, 0.9959, 0.2634], ["Ge", 0.2459, 0.2541, 0.2634], ["Ge", 0.0041, 0.4959, 0.2634], ["Ge", 0.2459, 0.7541, 0.2634], ["Ge", 0.5041, 0.9959, 0.2634], ["Ge", 0.7459, 0.2541, 0.2634], ["Ge", 0.5041, 0.4959, 0.2634], ["Ge", 0.7459, 0.7541, 0.2634], ["Ge", 0.125, 0.375, 0.2186], ["Sn", 0.375, 0.125, 0.2186], ["Ge", 0.125, 0.875, 0.2186], ["Sn", 0.375, 0.625, 0.2186], ["Ge", 0.625, 0.375, 0.2186], ["Sn", 0.875, 0.125, 0.2186], ["Ge", 0.625, 0.875, 0.2186], ["Sn", 0.875, 0.625, 0.2186], ["Ge", 0.0041, 0.2541, 0.1737], ["Ge", 0.2459, 0.9959, 0.1737], ["Ge", 0.0041, 0.7541, 0.1737], ["Ge", 0.2459, 0.4959, 0.1737], ["Ge", 0.5041, 0.2541, 0.1737], ["Ge", 0.7459, 0.9959, 0.1737], ["Ge", 0.5041, 0.7541, 0.1737], ["Ge", 0.7459, 0.4959, 0.1737], ["Ge", 0.125, 0.125, 0.1317], ["Ge", 0.375, 0.375, 0.1317], ["Ge", 0.125, 0.625, 0.1317], ["Ge", 0.375, 0.875, 0.1317], ["Ge", 0.625, 0.125, 0.1317], ["Ge", 0.875, 0.375, 0.1317], ["Ge", 0.625, 0.625, 0.1317], ["Ge", 0.875, 0.875, 0.1317], ["Ge", 0.989, 0.0093, 0.0904], ["Ge", 0.2533, 0.2437, 0.0892], ["Ge", 0.0117, 0.4882, 0.0889], ["Ge", 0.2469, 0.755, 0.0899], ["Ge", 0.5135, 0.9903, 0.0876], ["Ge", 0.7408, 0.2536, 0.088], ["Ge", 0.495, 0.5057, 0.0903], ["Ge", 0.7614, 0.7397, 0.0895], ["Ge", 0.1404, 0.369, 0.0456], ["Sn", 0.3951, 0.126, 0.0392], ["Ge", 0.1124, 0.8784, 0.0526], ["Sn", 0.3656, 0.6265, 0.0405], ["Ge", 0.6167, 0.3848, 0.0486], ["Sn", 0.8607, 0.1242, 0.0376], ["Ge", 0.6433, 0.8626, 0.0467], ["Sn", 0.8838, 0.6061, 0.0398], ["Ge", 0.0198, 0.2454, 0.0028], ["Ge", 0.2065, 0.0308, 0.0143], ["Ge", 0.0074, 0.7624, 0.0045], ["Ge", 0.2635, 0.47, 0.9912], ["Ge", 0.5008, 0.2862, 0.9971], ["Ge", 0.7784, 0.9421, 0.9947], ["Ge", 0.5387, 0.731, 0.0039], ["Ge", 0.7196, 0.5029, 0.9986], ["O", 0.0038, 0.5999, 0.6193], ["O", 0.1481, 0.6094, 0.8936], ["O", 0.7197, 0.0301, 0.5225], ["O", 0.1337, 0.7626, 0.4618], ["O", 0.8785, 0.8469, 0.5331], ["O", 0.783, 0.2952, 0.7632], ["Al", 0.0889, 0.1185, 0.7317], ["Al", 0.121, 0.6487, 0.8395], ["Al", 0.4167, 0.4726, 0.9223], ["Al", 0.8887, 0.9973, 0.6512], ["O", 0.8272, 0.4534, 0.6205], ["O", 0.1524, 0.778, 0.8117], ["O", 0.4695, 0.5954, 0.8987], ["Al", 0.6443, 0.3174, 0.5113], ["Al", 0.47, 0.0856, 0.877], ["O", 0.8202, 0.1187, 0.6711], ["Al", 0.9856, 0.4317, 0.8344], ["O", 0.5548, 0.1098, 0.6459], ["O", 0.3163, 0.2344, 0.6451], ["Al", 0.8013, 0.8946, 0.8091], ["Al", 0.4837, 0.997, 0.6179], ["P", 0.7896, 0.7491, 0.5378], ["Al", 0.2945, 0.7199, 0.7897], ["O", 0.2486, 0.7015, 0.74], ["Al", 0.1668, 0.2547, 0.6538], ["O", 0.7492, 0.7132, 0.4946], ["O", 0.7826, 0.7422, 0.8926], ["Al", 0.511, 0.5176, 0.7028], ["O", 0.1618, 0.2274, 0.7564], ["O", 0.0014, 0.1311, 0.8975], ["O", 0.4456, 0.0279, 0.8288], ["O", 0.3563, 0.5013, 0.5474], ["O", 0.7377, 0.1731, 0.8227], ["Al", 0.9349, 0.9607, 0.74], ["O", 0.4101, 0.2135, 0.8842], ["Al", 0.4587, 0.7197, 0.6401], ["Al", 0.3549, 0.5036, 0.7981], ["O", 0.6253, 0.9402, 0.6988], ["O", 0.379, 0.6536, 0.6004], ["O", 0.9941, 0.5772, 0.8335], ["O", 0.3999, 0.1336, 0.711], ["O", 0.4314, 0.4189, 0.8322], ["Al", 0.8523, 0.6144, 0.6135], ["O", 0.1988, 0.3986, 0.6676], ["P", 0.5902, 0.0625, 0.5292], ["O", 0.5547, 0.4252, 0.4887], ["Al", 0.685, 0.8292, 0.6139], ["O", 0.7265, 0.9377, 0.9425], ["O", 0.0265, 0.5235, 0.4753], ["O", 0.9413, 0.8972, 0.7908], ["O", 0.4022, 0.3887, 0.9719], ["O", 0.751, 0.9538, 0.6303], ["Al", 0.68, 0.0592, 0.6702], ["Al", 0.5694, 0.4619, 0.8504], ["P", 0.3341, 0.5326, 0.5909], ["O", 0.0649, 0.1344, 0.5513], ["O", 0.3458, 0.9961, 0.6353], ["O", 0.0288, 0.3786, 0.8846], ["O", 0.5221, 0.8085, 0.9577], ["O", 0.1139, 0.6485, 0.5368], ["Al", 0.8469, 0.9694, 0.5047], ["Al", 0.6721, 0.3222, 0.9275], ["O", 0.1781, 0.1529, 0.4674], ["O", 0.1995, 0.5232, 0.6003], ["O", 0.7497, 0.7045, 0.6352], ["O", 0.7101, 0.7778, 0.8129], ["O", 0.1573, 0.1304, 0.684], ["O", 0.1667, 0.0002, 0.9177], ["O", 0.8444, 0.6479, 0.5606], ["O", 0.5954, 0.2335, 0.9614], ["O", 0.9788, 0.4435, 0.5567], ["Al", 0.8047, 0.2054, 0.7176], ["P", 0.86, 0.4366, 0.6678], ["O", 0.279, 0.403, 0.7685], ["O", 0.3942, 0.4485, 0.6187], ["Al", 0.6695, 0.7237, 0.8593], ["O", 0.8923, 0.8457, 0.9832], ["O", 0.2514, 0.5933, 0.8193], ["O", 0.7478, 0.7683, 0.7139], ["O", 0.8009, 0.9689, 0.8588], ["O", 0.8638, 0.3453, 0.8311], ["O", 0.5737, 0.8035, 0.7537], ["O", 0.7321, 0.382, 0.5451], ["P", 0.9999, 0.1602, 0.5902], ["O", 0.7847, 0.2338, 0.9021], ["O", 0.244, 0.0003, 0.7994], ["Al", 0.7428, 0.1101, 0.8697], ["Al", 0.0681, 0.5626, 0.5732], ["O", 0.3563, 0.749, 0.6772], ["Al", 0.0598, 0.1637, 0.4999], ["O", 0.1115, 0.7273, 0.9694], ["Al", 0.1005, 0.9222, 0.8001], ["O", 0.9331, 0.1256, 0.7367], ["O", 0.7532, 0.9411, 0.7586], ["O", 0.1416, 0.4456, 0.9602], ["O", 0.8169, 0.5514, 0.684], ["Al", 0.2965, 0.9279, 0.9097], ["O", 0.9722, 0.2791, 0.489], ["O", 0.3513, 0.8907, 0.4577], ["O", 0.3128, 0.7844, 0.9256], ["O", 0.3176, 0.5759, 0.9538], ["O", 0.9763, 0.0355, 0.4861], ["O", 0.6542, 0.1688, 0.7119], ["O", 0.9708, 0.9216, 0.9125], ["O", 0.3586, 0.5451, 0.7007], ["O", 0.1735, 0.6327, 0.6764], ["Al", 0.0329, 0.4001, 0.5091], ["Al", 0.1461, 0.4563, 0.9076], ["O", 0.8417, 0.4185, 0.438], ["O", 0.5254, 0.0084, 0.4925], ["O", 0.6564, 0.3722, 0.8194], ["O", 0.8439, 0.9025, 0.4542], ["P", 0.3456, 0.9451, 0.8197], ["O", 0.3869, 0.8383, 0.797], ["O", 0.5641, 0.4007, 0.9003], ["O", 0.3565, 0.3504, 0.4626], ["O", 0.0715, 0.2462, 0.6147], ["Al", 0.5191, 0.2034, 0.6939], ["O", 0.5568, 0.6196, 0.6642], ["Al", 0.8291, 0.8772, 0.9031], ["O", 0.6869, 0.7937, 0.5615], ["P", 0.6714, 0.8637, 0.7318], ["O", 0.0897, 0.9786, 0.7496], ["Al", 0.941, 0.2662, 0.9086], ["O", 0.5589, 0.8126, 0.8844], ["O", 0.3043, 0.8972, 0.8603], ["O", 0.6137, 0.0598, 0.8903], ["O", 0.6199, 0.6131, 0.9845], ["O", 0.4863, 0.365, 0.69], ["O", 0.4312, 0.9918, 0.9193], ["O", 0.5715, 0.192, 0.5311], ["O", 0.2365, 0.2709, 0.8258], ["P", 0.1881, 0.3205, 0.7864], ["Al", 0.1367, 0.6334, 0.4875], ["Al", 0.2113, 0.6759, 0.9357], ["O", 0.6198, 0.5763, 0.7343], ["Al", 0.6979, 0.648, 0.6879], ["O", 0.1762, 0.3692, 0.5153], ["O", 0.2903, 0.4119, 0.8961], ["O", 0.8033, 0.3341, 0.6852], ["Al", 0.5841, 0.6656, 0.78], ["Al", 0.352, 0.3753, 0.6623], ["O", 0.8856, 0.2229, 0.5816], ["P", 0.2836, 0.6595, 0.6992], ["Al", 0.3431, 0.3171, 0.8586], ["P", 0.0527, 0.0099, 0.8929], ["O", 0.9576, 0.2903, 0.9591], ["O", 0.9903, 0.4313, 0.6715], ["Al", 0.4583, 0.7337, 0.9144], ["O", 0.1229, 0.1314, 0.9897], ["O", 0.7051, 0.2366, 0.4721], ["O", 0.5357, 0.8435, 0.6245], ["O", 0.9312, 0.916, 0.6908], ["P", 0.7594, 0.2976, 0.8075], ["O", 0.2646, 0.5631, 0.4718], ["O", 0.071, 0.9853, 0.8493], ["O", 0.6111, 0.6004, 0.8325], ["O", 0.0776, 0.3848, 0.7964], ["Al", 0.1082, 0.5176, 0.6527], ["Al", 0.2965, 0.4444, 0.5029], ["O", 0.747, 0.4268, 0.9552], ["Al", 0.3129, 0.0955, 0.6717], ["O", 0.5418, 0.0079, 0.5671], ["Al", 0.5783, 0.9286, 0.9208], ["Al", 0.8505, 0.3685, 0.5733], ["O", 0.4338, 0.6206, 0.78], ["O", 0.9798, 0.0466, 0.6119]]}, "definitions": "The barrier for holes is the channel's valence edge less the insulator's, and that for electrons is the insulator's conduction edge less the channel's. By our own rule, the glass's valence edge passes over one filled level for every 20 anions, which in oxides usually puts it 0.2 to 0.7 eV under the highest, and with nitrogen can put it further. Its conduction edge passes over up to as many empty levels that are spread over fewer than ten atoms.", "notes_on_the_results": {"caveats": ["The channel has next to no gap in this calculation, and any that the real one has would lower the barrier for electrons."]}, "run_times": ["r²SCAN and HSE06 on the channel's crystal in our DFT code (8 atoms): 55 s on 16 vCPUs (Intel Xeon).", "melt, quench and vibrations of the glass with PET-MAD, 6 runs (119 atoms): 1,137 to 1,260 s each on 4 vCPUs (Intel Xeon).", "r²SCAN relaxation of the glass in our DFT code, 6 runs (119 atoms): 108 to 383 s each on 16 vCPUs (AMD EPYC, Intel Xeon).", "levels of the glass in our DFT code, once with HSE06 and twice with dielectric-dependent PBE0, 6 runs (119 atoms): 293 to 445 s each on 16 vCPUs (AMD EPYC).", "melt and quench of the insulator on the channel with PET-MAD, 10 runs (255 atoms): 953 to 1,675 s each on 16 vCPUs (AMD EPYC).", "r²SCAN relaxation of the stack in our DFT code, 10 runs (255 atoms): 288 to 843 s each on 16 vCPUs (AMD EPYC, Intel Xeon)."]}